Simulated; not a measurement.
{"formula": "K4BaU3O12", "space_group": "Im-3m", "property": "lattice thermal conductivity", "of": {"temperature_K": 300}, "method": {"name": "harmonic phonons by finite displacements in r²SCAN", "program": "Our DFT code for the forces and phonopy 4.13 for the interpolation, with our own scripts for the force constants and sums", "known_error": "In our tests of r²SCAN, 11 of 136 crystals with a measured structure had an imaginary mode, and in 7 crystals whose lowest mode was at 20i to 73i cm⁻¹, VASP's lay within 9 cm⁻¹ of it."}, "notes": ["The vibrations are calculated without spin–orbit coupling, which can shift them with such heavy atoms.", "The remaining notes are on the crystal's structure and ground state.", "A real form can lie above another if it is made at high pressure or temperature. DFT can also misrank two forms, as r²SCAN puts rutile above anatase, and hcp Co above bcc.", "Where empty 5f levels set the gap, that in r²SCAN can be far narrower than a hybrid functional's, and we haven't tested it against measurement.", "With spin–orbit coupling a gap in r²SCAN is usually too narrow, so it needn't be nearer the real one than the gap without."], "caution": "Some of these results are doubtful; see the notes after them.", "structure": {"cell": {"a": 8.825}, "sites": [["K", "8c", 0.25, 0.25, 0.25], ["Ba", "2a", 0, 0, 0], ["U", "6b", 0, 0.5, 0.5], ["O", "12d", 0.25, 0, 0.5], ["O", "12e", 0.2841, 0, 0]], "relaxed_in": "r²SCAN", "starting_structure": "a calculated one from the Materials Project"}, "values": {"conductivity_W_per_m_K": null}, "ground_state": {"method": "r²SCAN", "program": "our DFT code", "energy_above_hull_meV_per_atom": 35, "magnetic_order": "none"}, "notes_on_the_results": {"notes": ["No conductivity was calculated, since the Boltzmann equation needs every phonon to be real.", "There are imaginary modes at 3 of the 3 wavevectors that were calculated. The lowest calculated mode is 76i cm⁻¹ at H. It has 100% of its kinetic energy on O. O moves furthest. So the crystal would distort at 0 K, unless zero-point motion prevents it. Heat can make such a structure stable, which harmonic phonons can't show.", "The remaining notes are on the crystal's structure and ground state.", "Another structure of this formula, one from the Materials Project in space group R-3m, lies 27 meV per atom below the crystal."]}, "run_times": {"this_property": ["Our DFT code, r²SCAN single point (20 atoms, 4×4×4 k-mesh): 14 s on 4 vCPUs (AMD EPYC).", "Our DFT code, r²SCAN single point, 19 runs: from 12 s (20 atoms, 4×4×4 k-mesh) to 40 s (40 atoms, 32 k-points) on 16 vCPUs (AMD EPYC), summing to 8.1 min.", "Our DFT code, r²SCAN DFPT permittivity and Born charges with their ground state (20 atoms, 4×4×4 k-mesh, 4×4×4 k-mesh for the field's response in a reduced basis): 81 s on 16 vCPUs (AMD EPYC).", "phonopy, phonon spectrum and thermal properties from given force constants (20 atoms): 3 s on 4 vCPUs (Intel Xeon).", "phonopy, phonon density of states from given force constants (20 atoms): 2 s on 4 vCPUs (Intel Xeon).", "Together these used 2.5 vCPU-hours."]}}